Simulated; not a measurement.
{"formula": "Ba4SeS3", "space_group": "Cmmm", "property": "point defect", "of": {"defect": "N on Se's site"}, "method": {"name": "r²SCAN+rVV10 supercell at one k-point, searched from several starting structures in PBEsol, corrected for its size, and set against HSE06's band edges", "program": "VASP 6.6.1, with our DFT code for the band edges and the permittivity, and pydefect 0.10.1 for the correction", "known_error": "Twenty-four acceptors' levels were 0.26 eV from measured ones on average, and mostly too deep; formation energies were 0.5 eV off for Schottky and Frenkel pairs, nearly all in halides, and a like calculation of neutral oxygen vacancies was 0.8 eV off."}, "notes": ["Charges from +3 to −1 were calculated, in a supercell of 48 atoms whose images lie 12.1 Å apart. There, at one mean-value k-point, away from Γ, VASP relaxed 19 defect structures with PBEsol, and then, with r²SCAN+rVV10, the best at each charge that the defect held. A relaxation stops, often at its first step in the second functional, once it is predicted to gain under 4 meV more in the first or 8 meV in the second, and that gain is counted. One that runs out of steps may have up to 50 meV left. The size correction (after Kumagai and Oba) uses a static permittivity of 12.7.", "N₂ is taken as no richer than at 1000 K and 1 bar, and all else is at 0 K.", "Each charge's spin was chosen at a k-point that splits degenerate levels, and in PBEsol unless another came close there, so a higher one may be the true one. Only the nearest neighbours are listed, so longer bonds may be left out. HSE06 often makes so wide a gap too narrow, by a few tenths of an eV or, in the widest, by over 2 eV, so levels may lie further from one edge or both than is given, and one just inside the true gap may be missed. The edges' error also passes into the formation energies of charged states, and of those with a shallow or localised carrier.", "The remaining notes are on the crystal's structure and ground state.", "The gap in r²SCAN+rVV10 is typically 20 to 30% too narrow, by our tests."], "caution": "Some of these results are doubtful; see the notes after them.", "values": {"host_band_gap_eV": 2.99, "stable_charges": [1, 0, -1], "transition_levels": [{"charges": "+1/0", "above_valence_band_eV": 0.9, "below_conduction_band_eV": 2.09}, {"charges": "0/-1", "above_valence_band_eV": 1.89, "below_conduction_band_eV": 1.1}], "formation_energy_with_fermi_level_at_valence_band_top_eV": {"+1": 0.52, "0": 1.42, "-1": 3.31}, "formation_energy_with_fermi_level_in_mid_gap_eV": 1.42, "growth_for_these_energies": {"favours_the_defect": "most", "chemical_potentials_from_elements_at_0_K_eV": {"N": -1.03, "Se": -4.33}, "in_equilibrium_with": ["the phases into which the crystal would decompose, in its place", "N₂ gas at 1000 K and 1 bar", "solid BaSe from the Materials Project", "solid Ba₁₂N₇ from our own calculations"]}, "unpaired_electrons": {"+1": 2, "0": 1, "-1": 0}, "capture_of_a_carrier": {"charge_before": -1, "captures": "hole", "zero_phonon_line_eV": 1.89, "relaxation_energy_eV": 0.65, "mean_phonon_energy_meV": 17, "huang_rhys_factor": 38.4, "classical_barrier_to_nonradiative_capture_eV": 0.58, "emission_peak_if_radiative_eV": 1.23, "emission_width_at_300_K_eV": 0.44}}, "structure": {"cell": {"a": 9.118, "b": 12.894, "c": 4.558}, "sites": [["Ba", "4g", 0.2446, 0, 0], ["Ba", "4j", 0, 0.2473, 0.5], ["Se", "2c", 0.5, 0, 0.5], ["S", "2d", 0, 0, 0.5], ["S", "4e", 0.25, 0.25, 0]], "relaxed_in": "r²SCAN+rVV10", "starting_structure": "a calculated one from the Alexandria database"}, "ground_state": {"method": "r²SCAN+rVV10", "program": "our DFT code", "energy_above_hull_meV_per_atom": 5, "magnetic_order": "none"}, "notes_on_the_results": {"notes": ["Aligned by the mean electrostatic potential, HSE06's valence-band top lies 0.37 eV below r²SCAN+rVV10's, and its conduction-band bottom 0.29 eV above r²SCAN+rVV10's, whose gap is 2.33 eV with the supercell's settings. Unless it is said below, a deep level stays put while those edges move, so its depth changes by that edge's shift.", "At a charge of −1, it has 6 Ba at 2.90 to 2.97 Å, where Se had 6 Ba at 3.26 Å. At a charge of 0, with one unpaired electron and 89% of the atoms' spin on one N, it has 6 Ba at 2.97 to 3.17 Å, where Se had 6 Ba at 3.26 Å. At a charge of +1, with two unpaired electrons and 93% of the atoms' spin on one N, it has 6 Ba at 3.23 to 3.30 Å, where Se had 6 Ba at 3.26 Å.", "These energies put the crystal 5 meV per atom above its competing phases of other formulas, which is within the functional's error, so it is taken as level with them, which narrows the chemical potentials' range or fixes them.", "At a charge of −1 the defect can capture a hole from the valence-band top, which frees 1.89 eV. The atoms then move, by 4.5 amu^½ Å in mass-weighted distance, and give 0.65 eV to phonons, so the emission peaks at 1.23 eV. Of that relaxation, 0.25 eV is the correction for the cell's size, mostly for the ions' polarisation beyond it. The motion and its forces are only those within the cell. By the forces that set off that motion, the phonons' mean energy is 17 meV, and so the Huang–Rhys factor is 38. That makes the band 0.25 eV wide at half its height in the cold, and 0.44 eV at 300 K. The two states' parabolas cross 0.58 eV up, which is the classical barrier to capture without light. Any error in HSE06's gap passes into these energies. Stiff modes rule the phonons' mean energy, so the Huang–Rhys factor is a lower bound. In our tests in GaN, this method's emission peaks were 0.15 to 0.9 eV too low.", "These numbers aren't settled, and are only for information. With the Fermi level at the valence-band top, the formation energy came out at 2.68 eV at a charge of +3.", "With the Fermi level at the valence-band top, the formation energy is 1.94 eV at a charge of +2. By these runs that charge is never stable, and in a larger cell the defect may not keep it."]}, "run_times": {"this_property": ["Our DFT code, r²SCAN single point, 2 runs (8 atoms): 7 s (32 k-points) and 11 s (128 k-points) on 4 vCPUs (AMD EPYC).", "Our DFT code, r²SCAN single point with band energies, 2 runs (8 atoms, 32 k-points): 9 s (bands at 15 k-points) and 15 s (bands at 63 k-points) on 4 vCPUs (AMD EPYC).", "Our DFT code, HSE06 single point with band energies (8 atoms, 45 k-points, bands at 3 k-points): 53 s on 16 vCPUs (Intel Xeon).", "Our DFT code, r²SCAN single point with band energies (8 atoms, 105 k-points, bands at 4 k-points): 14 s on 4 vCPUs (Intel Xeon).", "Our DFT code, r²SCAN DFPT Γ-point phonons, permittivity and Born charges with their ground state (8 atoms, 54 k-points, further k-points of its own for the field's response): 37 s on 16 vCPUs (Intel Xeon).", "pydefect, finite-size charge corrections, 21 runs: 1 to 4 s each on 4 vCPUs, summing to 44 s.", "Its runs, timed or not, include those on the perfect crystal, and any on an element, but not those behind its hull of competing phases."]}}